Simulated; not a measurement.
{"material": "amorphous SiO₂/largely crystalline HfO₂ with an oxide layer of 50% Gd and 50% Y", "family": "dipole layers between amorphous silica and largely crystalline hafnia", "design": {"dopant": "Y", "codopant": "Gd", "share": 50}, "added_cations_1e14_per_cm2": {"Gd": 3.63, "Y": 3.63}, "method": "Learned potentials made this structure. NEP89 quenched the two films, and PET-MAD relaxed them, and then, with every mass set to 25 u, melted the middle of the stack at 5000 K, held it at 3200 K for 4.5 ps, cooled it to 1400 K in 9 ps and then to 100 K, and relaxed it. r²SCAN in VASP at 420 eV (PAW, Γ point, dipole correction) then relaxed it for up to 12 steps, towards 0.12 eV/Å. Atoms tagged 0 stayed where the potentials put them, and those tagged 2 moved as one body. A threshold shift is the vacuum step of a blank, which is the same stack with a layer of HfO₂, less this stack's. The learned potential is poor for open 4f shells, so it melted Y in place of Gd, and only the DFT relaxation tells the two apart. There Gd is trivalent, with its 4f electrons held in the core, so their levels are left out of the gap. Our DFT code has no PAW file of Eu, Gd or Yb with 4f in the core, so VASP calculated these cells. The undoped ones are our DFT code's.", "check_against_measurements": "This method missed its check: for six elements, differences between mean shifts were 0.32 V off, where 0.25 was allowed and predicting no change gives 0.44. That supports a large change's direction, and not its size. The other quantities are unchecked. Measured with Gd alone, in other stacks: about −0.35 V from a cap of unknown dose, though +0.11 V without the gate's silicon overlayer (Caraveo-Frescas et al., Applied Physics Letters, 2012). Measured with Y alone, in other stacks: −0.14 V for 0.1 nm of its oxide, and −0.22 V for 0.7 nm (Zheng et al., IEEE Transactions on Electron Devices, 2022).", "limits": "There is no silicon channel, gate metal or fixed charge, and the layer was put at the interface by hand. The potentials have no explicit long-range electrostatics. PET-MAD's energies favour large dipoles more than r²SCAN's do, so it probably exaggerates differences between layers. The slab's free faces can set its gap. The melt's height is fixed by an assumed volume for each oxide, which the added thickness mostly repeats.", "note": "This is one small glass. Its step scatters from glass to glass by 0.6 to 1.2 V, depending on the layer, so only the mean of many is a prediction. A state's shares are of its weight inside VASP's PAW spheres, and another division would give other shares.", "zero_of_the_shifts": "The blank only adds HfO₂ to HfO₂, which should shift nothing, yet its vacuum step lies 0.26 ± 0.05 V from that of the stack with no layer, for an unknown cause. So the zero of these shifts is unsure by about that much, and those from the blank were mostly more negative than the measured ones.", "threshold_shift_of_all_cells_V": {"mean": -0.5, "standard_error": 0.072, "cells": 128, "mean_from_the_stack_with_no_layer": -0.236}, "r2SCAN": {"vacuum_step_hafnia_less_silica_eV": 1.277, "slab_gap_eV": 2.764, "highest_filled_state_shares": {"Si": 0.0, "O": 0.94, "Hf": 0.06, "Y": 0.0, "Gd": 0.0}, "lowest_empty_state_shares": {"Si": 0.24, "O": 0.43, "Hf": 0.01, "Y": 0.01, "Gd": 0.31}, "threshold_shift_V": -2.128, "largest_force_left_eV_per_angstrom": 0.164, "dopants": {"Gd": {"effective_coordination_number": 4.97, "oxygen_bond_angstrom": 2.278, "share_of_its_oxygens_on_Si": 0.56, "share_of_its_oxygens_on_Hf": 0.62}, "Y": {"effective_coordination_number": 5.27, "oxygen_bond_angstrom": 2.246, "share_of_its_oxygens_on_Si": 0.21, "share_of_its_oxygens_on_Hf": 0.84}}, "Si_O_Si_bridges": 42, "oxygens_on_one_Si": 12, "O_O_bonds": 0}, "structure_from_the_learned_potentials": {"cell_angstrom": [10.5, 10.5, 29.0], "elements": "Si O Si O O O O O O Si O O O O Si Si O Si O Si O O O O Si O Si Si O O Si O O Si Si Si O O O Si O Si O O O Si Si Si Si O O O O O O O O O O O Si Si O O Si O O Si O O O O O O O Hf Hf O O Hf O O O Hf O O Hf O Hf O O Hf O Hf O O Hf Hf O O Hf O O Hf O O O O Hf Hf Hf O O O O O Hf O Hf O O O O O O O O Hf Hf O O O Hf Hf Hf O O O O O O Hf Hf O Y Y O O O Gd Gd O O Y O Gd O Y O O Gd O O O", "tags": "00010100001101010001111001111001111101100101001000011001000111011110001111212111112121212121211111221211212122221112212222211211122122121222122211111111111111111111", "positions_angstrom": [[9.522, 5.212, 6.314], [1.116, 10.161, 7.525], [8.882, 2.516, 6.307], [1.244, 9.739, 14.026], [2.77, 6.05, 5.482], [2.601, 2.983, 15.579], [8.828, 3.955, 5.53], [6.67, 3.954, 8.88], [2.35, 8.626, 5.6], [1.227, 9.735, 5.935], [0.43, 7.849, 12.518], [0.437, 5.383, 11.792], [7.623, 1.512, 6.04], [4.254, 8.326, 9.99], [9.323, 7.994, 6.254], [3.368, 4.449, 9.093], [2.025, 3.406, 5.219], [4.542, 7.228, 8.765], [2.175, 1.933, 7.27], [3.515, 9.753, 10.522], [8.842, 1.35, 10.345], [0.569, 1.782, 9.19], [2.052, 3.772, 13.029], [5.944, 7.46, 7.946], [6.15, 8.318, 6.566], [4.687, 0.053, 11.293], [0.161, 6.862, 11.279], [10.069, 7.974, 9.334], [2.797, 0.217, 9.406], [8.635, 5.38, 7.682], [1.447, 2.0, 5.813], [7.092, 10.046, 10.463], [6.198, 2.096, 10.732], [0.847, 6.418, 16.962], [9.977, 2.464, 10.172], [1.348, 4.066, 11.625], [1.71, 0.561, 5.092], [4.247, 3.13, 9.33], [6.032, 8.44, 13.178], [3.375, 7.465, 6.05], [9.518, 6.581, 5.472], [6.237, 0.6, 11.401], [7.717, 8.217, 6.146], [4.314, 5.778, 9.489], [3.365, 7.484, 7.675], [2.111, 4.739, 6.195], [1.807, 8.621, 12.981], [8.258, 4.146, 8.657], [6.875, 0.624, 7.206], [3.033, 4.495, 7.491], [9.944, 7.774, 7.76], [6.74, 0.737, 12.887], [0.391, 2.731, 11.502], [5.924, 9.937, 6.658], [8.842, 2.826, 7.905], [9.242, 7.034, 10.441], [4.935, 7.755, 5.595], [0.576, 4.932, 6.694], [10.242, 9.147, 5.566], [9.715, 9.489, 9.767], [8.428, 10.444, 9.65], [5.777, 2.664, 9.305], [5.98, 1.523, 8.199], [1.011, 7.456, 9.959], [6.904, 7.688, 14.401], [9.235, 3.931, 9.962], [8.443, 8.003, 14.55], [1.67, 0.915, 8.422], [10.326, 1.927, 5.935], [8.086, 10.448, 8.052], [2.199, 4.333, 10.229], [2.432, 9.418, 11.675], [3.447, 9.261, 18.631], [8.59, 10.36, 16.3], [1.484, 4.734, 23.904], [1.566, 10.243, 18.697], [8.49, 6.179, 22.374], [0.077, 1.96, 15.385], [1.514, 3.388, 18.921], [8.659, 10.346, 18.348], [3.812, 4.408, 19.717], [5.995, 8.271, 15.652], [6.732, 2.343, 21.898], [3.25, 2.518, 19.638], [1.478, 2.29, 23.841], [6.562, 9.262, 18.678], [3.233, 3.586, 23.48], [6.658, 6.615, 18.073], [6.734, 3.593, 23.484], [4.899, 10.481, 16.582], [4.987, 9.984, 23.9], [1.026, 2.847, 17.013], [10.231, 7.586, 21.883], [3.029, 7.444, 19.664], [9.858, 6.561, 17.632], [1.425, 6.276, 20.342], [4.181, 1.832, 16.376], [5.905, 4.374, 14.946], [6.737, 10.313, 22.087], [8.49, 9.991, 23.898], [6.548, 2.168, 19.563], [3.237, 5.057, 22.088], [9.581, 3.381, 17.661], [7.049, 7.601, 19.809], [10.234, 10.312, 22.076], [6.777, 4.106, 19.139], [3.232, 2.336, 21.892], [1.636, 7.15, 18.142], [4.988, 0.927, 22.378], [10.237, 8.84, 23.466], [1.485, 0.924, 22.365], [10.226, 2.34, 21.886], [4.106, 6.916, 17.894], [7.362, 1.463, 17.888], [8.609, 6.28, 20.12], [8.486, 2.298, 23.85], [4.988, 6.175, 22.377], [8.768, 8.811, 19.734], [3.239, 8.838, 23.47], [6.748, 7.591, 21.892], [3.241, 7.584, 21.888], [3.239, 10.309, 22.08], [4.981, 4.736, 23.908], [2.532, 1.346, 17.643], [3.651, 0.864, 14.449], [1.487, 7.543, 23.836], [4.896, 1.281, 20.266], [5.122, 8.676, 17.472], [10.419, 7.539, 19.572], [8.497, 7.547, 23.848], [6.736, 5.064, 22.094], [10.405, 1.052, 18.237], [8.485, 0.931, 22.372], [1.486, 6.17, 22.37], [5.047, 5.149, 18.421], [4.98, 2.293, 23.854], [1.618, 1.124, 20.232], [4.992, 7.544, 23.846], [8.486, 4.741, 23.905], [10.236, 5.058, 22.084], [5.064, 6.698, 20.206], [6.742, 8.841, 23.476], [10.233, 3.587, 23.476], [1.488, 9.984, 23.891], [10.095, 8.934, 15.495], [10.218, 2.578, 19.762], [4.43, 4.932, 13.556], [4.627, 4.816, 16.331], [10.498, 9.144, 17.826], [4.83, 6.756, 12.529], [1.743, 1.615, 13.962], [4.796, 2.696, 18.127], [8.368, 1.211, 20.162], [8.279, 5.131, 17.821], [1.025, 7.13, 15.527], [5.53, 10.347, 14.404], [5.908, 2.34, 15.242], [8.368, 2.13, 16.086], [2.934, 7.468, 13.352], [6.571, 6.147, 13.988], [2.618, 5.17, 14.789], [1.26, 4.882, 16.596], [7.661, 4.309, 15.888], [1.403, 8.848, 20.116]]}, "structure_after_r2SCAN": {"cell_angstrom": [10.5, 10.5, 29.0], "elements": "Si O Si O O O O O O Si O O O O Si Si O Si O Si O O O O Si O Si Si O O Si O O Si Si Si O O O Si O Si O O O Si Si Si Si O O O O O O O O O O O Si Si O O Si O O Si O O O O O O O Hf Hf O O Hf O O O Hf O O Hf O Hf O O Hf O Hf O O Hf Hf O O Hf O O Hf O O O O Hf Hf Hf O O O O O Hf O Hf O O O O O O O O Hf Hf O O O Hf Hf Hf O O O O O O Hf Hf O Y Y O O O Gd Gd O O Y O Gd O Y O O Gd O O O", "tags": "00010100001101010001111001111001111101100101001000011001000111011110001111212111112121212121211111221211212122221112212222211211122122121222122211111111111111111111", "positions_angstrom": [[9.522, 5.212, 6.314], [1.116, 10.161, 7.525], [8.882, 2.516, 6.307], [1.347, 9.697, 14.014], [2.77, 6.05, 5.482], [2.694, 2.944, 15.479], [8.828, 3.955, 5.53], [6.67, 3.954, 8.88], [2.35, 8.626, 5.6], [1.227, 9.735, 5.935], [0.515, 7.847, 12.482], [0.419, 5.367, 11.746], [7.623, 1.512, 6.04], [4.27, 8.35, 9.949], [9.323, 7.994, 6.254], [3.366, 4.449, 9.091], [2.025, 3.406, 5.219], [4.542, 7.228, 8.765], [2.175, 1.933, 7.27], [3.545, 9.774, 10.512], [8.863, 1.348, 10.339], [0.564, 1.791, 9.167], [2.121, 3.798, 12.964], [5.944, 7.46, 7.946], [6.15, 8.318, 6.566], [4.727, 0.09, 11.238], [0.178, 6.861, 11.277], [10.087, 7.977, 9.335], [2.809, 0.228, 9.386], [8.635, 5.38, 7.682], [1.447, 2.0, 5.813], [7.1, 10.046, 10.407], [6.236, 2.111, 10.716], [0.905, 6.389, 16.785], [9.989, 2.47, 10.177], [1.367, 4.078, 11.606], [1.71, 0.561, 5.092], [4.25, 3.135, 9.32], [6.157, 8.411, 13.034], [3.375, 7.465, 6.05], [9.518, 6.581, 5.472], [6.284, 0.605, 11.376], [7.717, 8.217, 6.146], [4.32, 5.777, 9.474], [3.365, 7.484, 7.675], [2.111, 4.739, 6.195], [1.904, 8.591, 12.969], [8.258, 4.146, 8.657], [6.875, 0.624, 7.206], [3.033, 4.495, 7.491], [9.944, 7.774, 7.76], [6.882, 0.752, 12.814], [0.415, 2.736, 11.485], [5.924, 9.937, 6.658], [8.842, 2.826, 7.905], [9.246, 7.062, 10.448], [4.935, 7.755, 5.595], [0.576, 4.932, 6.694], [10.242, 9.147, 5.566], [9.75, 9.501, 9.742], [8.454, 10.444, 9.645], [5.776, 2.664, 9.306], [5.98, 1.523, 8.199], [1.022, 7.427, 9.925], [6.992, 7.648, 14.276], [9.236, 3.93, 9.953], [8.531, 7.969, 14.426], [1.67, 0.915, 8.422], [10.326, 1.927, 5.935], [8.086, 10.448, 8.052], [2.173, 4.341, 10.178], [2.458, 9.443, 11.646], [3.506, 9.188, 18.457], [8.638, 10.325, 16.176], [1.563, 4.721, 23.717], [1.656, 10.228, 18.567], [8.568, 6.166, 22.187], [0.151, 1.92, 15.25], [1.607, 3.351, 18.744], [8.73, 10.346, 18.223], [3.854, 4.429, 19.543], [6.053, 8.213, 15.515], [6.811, 2.33, 21.711], [3.33, 2.535, 19.517], [1.556, 2.278, 23.654], [6.616, 9.235, 18.554], [3.312, 3.573, 23.294], [6.709, 6.617, 17.906], [6.813, 3.58, 23.298], [4.998, 10.435, 16.522], [5.066, 9.972, 23.714], [1.096, 2.8, 16.876], [10.31, 7.573, 21.696], [3.088, 7.39, 19.491], [9.887, 6.618, 17.355], [1.481, 6.254, 20.165], [4.252, 1.767, 16.29], [6.005, 4.293, 14.779], [6.816, 10.3, 21.9], [8.569, 9.978, 23.712], [6.632, 2.167, 19.421], [3.316, 5.044, 21.902], [9.661, 3.388, 17.504], [7.128, 7.586, 19.648], [10.312, 10.299, 21.89], [6.853, 4.091, 18.964], [3.311, 2.323, 21.706], [1.675, 7.106, 17.985], [5.066, 0.915, 22.192], [10.316, 8.827, 23.28], [1.564, 0.912, 22.179], [10.305, 2.327, 21.7], [4.147, 6.844, 17.713], [7.425, 1.441, 17.754], [8.697, 6.271, 19.918], [8.564, 2.285, 23.663], [5.066, 6.162, 22.19], [8.842, 8.795, 19.559], [3.317, 8.825, 23.284], [6.826, 7.578, 21.705], [3.319, 7.572, 21.701], [3.318, 10.296, 21.893], [5.06, 4.724, 23.722], [2.603, 1.278, 17.475], [3.742, 0.781, 14.383], [1.565, 7.53, 23.649], [4.975, 1.288, 20.08], [5.195, 8.608, 17.356], [10.496, 7.537, 19.414], [8.576, 7.534, 23.662], [6.815, 5.051, 21.908], [10.476, 1.055, 18.074], [8.564, 0.919, 22.185], [1.565, 6.158, 22.183], [5.123, 5.116, 18.26], [5.059, 2.28, 23.667], [1.703, 1.12, 20.061], [5.071, 7.531, 23.66], [8.565, 4.728, 23.718], [10.315, 5.045, 21.898], [5.148, 6.683, 20.02], [6.821, 8.828, 23.29], [10.311, 3.574, 23.29], [1.567, 9.972, 23.704], [10.157, 8.892, 15.442], [10.287, 2.594, 19.598], [4.561, 4.835, 13.374], [4.741, 4.805, 16.14], [10.589, 9.149, 17.706], [4.959, 6.692, 12.383], [1.835, 1.58, 13.852], [4.84, 2.736, 17.974], [8.45, 1.198, 19.994], [8.354, 5.142, 17.657], [1.176, 7.086, 15.351], [5.681, 10.322, 14.375], [5.977, 2.279, 15.129], [8.448, 2.115, 15.968], [3.056, 7.447, 13.236], [6.653, 6.108, 13.866], [2.786, 5.175, 14.753], [1.288, 4.838, 16.453], [7.736, 4.27, 15.732], [1.483, 8.82, 19.956]]}, "run_times": ["melt and quench of 2 cells with the learned potential PET-MAD, 64 runs (164 atoms): 1,919 to 4,267 s each on 4 vCPUs (AMD EPYC, Intel Xeon).", "r²SCAN relaxation in VASP, 128 runs (164 atoms): 941 to 3,904 s each on 16 vCPUs (AMD EPYC, Intel Xeon).", "HSE06 single point in VASP, 4 runs (164 atoms): 1,253 to 2,311 s each on 16 vCPUs (AMD EPYC, Intel Xeon)."]}